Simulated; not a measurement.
{"formula": "Eu2SnBr6", "space_group": "R-3m", "property": "electric field gradients and quadrupole couplings", "method": {"name": "r²SCAN+rVV10", "program": "dft", "known_error": "In our tests on 74 crystals, none a known magnet or with a U, 83 quadrupole couplings lay typically 10% from the measured ones, but small ones can be far off, and in four salts with nearly degenerate d orbitals Fe's Mössbauer splittings were mostly 1.6 to 3 times too large."}, "notes": ["The gradients are for atoms at rest. Vzz is the tensor's principal value of largest size. A coupling is the size of eQVzz/h, for the isotope's tabulated quadrupole moment Q (Stone, IAEA, INDC(NDS)-0833, 2021). A site's number counts its element's sites in the structure's order.", "Spin–orbit coupling is left out, which can move the gradients at and beside Eu and Sn. In our tests it moved some heavy elements' by next to nothing, and Bi's in Bi₂Se₃ by over half.", "We haven't compared a gradient at Eu with measurement, so the known error doesn't cover it.", "The gradients are those of the magnetic state, whose order, uneven filling of the orbitals or slight distortion can give a site a gradient or an asymmetry that the structure's symmetry forbids. Where it makes a site's atoms differ, the largest is given. An NQR line leaves out the hyperfine field of that order, which would split it.", "The remaining notes are on the crystal's structure and ground state.", "r²SCAN can make the volume of a compound of divalent Eu 5% too small."], "caution": "Some of these results are doubtful; see the notes after them.", "structure": {"cell": {"a": 4.414, "c": 55.668}, "sites": [["Eu", "6c", 0, 0, 0.4439], ["Sn", "3a", 0, 0, 0], ["Br", "6c", 0, 0, 0.0819], ["Br", "6c", 0, 0, 0.1939], ["Br", "6c", 0, 0, 0.3046]], "relaxed_in": "r²SCAN+rVV10", "starting_structure": "a calculated one from the Open Quantum Materials Database"}, "values": {"sites": {"Eu": {"Vzz_1e21_V_per_m2": 4.37, "asymmetry": 0.0, "isotope": "151Eu", "quadrupole_coupling_size_MHz": 95.5, "highest_NQR_line_MHz": 28.6}, "Sn": {"Vzz_1e21_V_per_m2": 1.89, "asymmetry": 0.0}, "Br1": {"Vzz_1e21_V_per_m2": -1.8, "asymmetry": 0.0, "Vzz_axis": "along c", "isotope": "79Br", "quadrupole_coupling_size_MHz": 13.5, "highest_NQR_line_MHz": 6.74}, "Br2": {"Vzz_1e21_V_per_m2": -2.05, "asymmetry": 0.0, "Vzz_axis": "along c", "isotope": "79Br", "quadrupole_coupling_size_MHz": 15.3, "highest_NQR_line_MHz": 7.66}, "Br3": {"Vzz_1e21_V_per_m2": -3.6, "asymmetry": 0.0, "Vzz_axis": "along c", "isotope": "79Br", "quadrupole_coupling_size_MHz": 26.9, "highest_NQR_line_MHz": 13.4}}}, "ground_state": {"method": "r²SCAN+rVV10", "program": "dft", "energy_above_hull_meV_per_atom": 61, "magnetic_order": "ferromagnetic", "kind_of_order_is_decided_in_this_method": false}, "notes_on_the_results": {"notes": ["By Löwdin's projections, Br1's p orbital along the axis of Vzz holds 1.81 electrons, and the two across it 1.79 each on average; Br2's p orbital along the axis of Vzz holds 1.81 electrons, and the two across it 1.79 each on average; Br3's p orbital along the axis of Vzz holds 1.82 electrons, and the two across it 1.77 each on average. These counts move charge from anions to cations, so they compare only between sites with like neighbours, and to about 0.03 electron. In our tests an imbalance of under 0.2 electron followed the gradient poorly.", "At Eu and Sn, a coarser mesh of k-points may change the gradient by up to a quarter, or by 0.04 × 10²¹ V/m² where it is small.", "The remaining notes are on the crystal's structure and ground state.", "The magnetic order is undecided, since the lowest states are too close to rank with confidence.", "r²SCAN puts europium's filled 4f states too high, which often closes a gap, and then makes its magnetic order unreliable. In that functional the crystal's electrons nearly fill whole bands, so the real one may well be a semiconductor.", "Spin–orbit coupling takes the ground state's density of states at the Fermi level from 0.15 to 0.28 per eV per atom.", "r²SCAN+rVV10 can choose the wrong magnetic order in a metal."]}, "run_times": {"this_property": ["r²SCAN+rVV10 single point with electric field gradients, 2 runs (9 atoms, spin-polarised): 24 s (675 k-points) and 41 s (1,568 k-points) on 16 vCPUs (AMD EPYC).", "r²SCAN+rVV10 single point (9 atoms, 361 k-points, spin-polarised): 28 s on 16 vCPUs (AMD EPYC).", "Together these used 25 vCPU-minutes."]}}